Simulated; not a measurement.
{"material": "amorphous As₃₀Ga₅Te₆₅", "family": "selector and phase-change alloys", "design": {"base": "Te", "second": "As", "second_percent": 30, "third": "Ga", "third_percent": 5, "fourth": null, "fourth_percent": 0}, "nominal_atomic_percent": {"As": 30.0, "Ga": 5.0, "Te": 65.0}, "method": "A learned potential (a NEP) cooled 6 melts of about 100 atoms (starting temperature 1200 K) at 0.7 K/ps, under 0.3 GPa, and another, PET-MAD, annealed them. r²SCAN+rVV10 then relaxed each glass's atoms and volume at 0 K. The melts were cooled under a load, which was chosen to bring six trial glasses near their measured densities. So fast a quench leaves more disorder than a real glass has, and the composition may really crystallise or unmix. VASP then calculated the cells in r²SCAN+rVV10 at one k-point, without spin. A cell counts as relaxed if no force is over 0.15 eV/Å. A learned potential proposes how the ions follow a strain or a field, and directions in which it slides are pinned. That can leave one cell's modulus a fifth too high. The moduli are Voigt's averages, an upper bound. Neighbours are counted within 0.4 Å of the sum of their covalent radii but not across four-membered rings, and their means are over the atoms. The mean bond length averages each kind of bond's median. The formation energy is from the elements' crystals and molecules, whose runs had their own cutoff and k-meshes, with no correction. The electrons' responses are plain r²SCAN's. The spectrum is of independent electrons on a finer mesh, with the empty bands raised by HSE06's shift. Tauc's line is fitted where α is 100,000 to 400,000 per cm. The index is at 1550 nm, from that spectrum alone. The index leaves out the defects' absorption, below the Tauc gap or under 0.25 eV in r²SCAN. A nearly gapless cell's index can be a fifth from the others'.", "check_against_measurements": {"summary": "Against measurements on chalcogenide films and glasses, this method's mean error, and its root-mean-square error in a change, were: density 3% low and 4% (32 cases, and 1 with no value); Young's modulus 14% low and 20% (32 cases); index 7% high and 11% (18 cases); dielectric constant κ 4% high and 24% (8 cases, and 2 with no value); Tauc gap 22% low and 29% (27 cases). Over amorphous materials of all sorts, they were 1% high and 2% for 50 bond lengths, and 1% high and 13% for 53 coordination numbers. Between like materials the Tauc gap did no better than predicting no change. There were too few cases to judge dielectric constant κ. No formation energy or thermal conductivity was compared.", "properties": {"density": {"bar": "met", "least_change_taken_as_resolved": "10%"}, "Young's modulus": {"bar": "missed, with an error in a change of 20%, against a bar of 13% and 44% for predicting no change", "least_change_taken_as_resolved": "22%"}, "refractive index": {"bar": "missed, with an error in a change of 11%, against a bar of 3.5% and 22% for predicting no change", "least_change_taken_as_resolved": "13%"}, "mean bond length": {"bar": "missed, with an error in a change of 2.7% among films, against a bar of 2% and 22% for predicting no change", "least_change_taken_as_resolved": "4%"}, "mean coordination number": {"bar": "missed, with an error in a change of 13% (15% among films), against a bar of 10% and 69% for predicting no change", "least_change_taken_as_resolved": "17%"}}, "failed": {"Tauc gap, between like materials": "an error in a change of 29%, against a bar of 9% and 24% for predicting no change"}}, "remarks": ["Tauc's line is fitted to the cells' mean r²SCAN spectrum of independent electrons, raised by that much, where α is 100,000 to 400,000 cm⁻¹."], "density_g_per_cm3": {"mean": 5.455, "standard_error": 0.011, "cells": 6}, "youngs_modulus_gpa": {"mean": 19.158, "standard_error": 0.355, "cells": 6}, "refractive_index": {"mean": 4.496, "standard_error": 0.06, "cells": 4}, "tauc_gap_ev": {"mean": 0.701, "standard_error": 0.012, "cells": 4}, "mean_coordination": {"mean": 2.533, "standard_error": 0.024, "cells": 6}, "mean_bond_length_angstrom": {"mean": 2.681, "standard_error": 0.004, "cells": 6}, "formation_energy_ev_per_atom": {"mean": 0.065, "standard_error": 0.002, "cells": 6}, "reuss_lower_bound_on_youngs_modulus_gpa": 16.961, "neighbours": {"As": {"As": {"number": 1.022, "median_distance_angstrom": 2.501}, "Te": {"number": 2.006, "median_distance_angstrom": 2.655}}, "Ga": {"As": {"number": 0.033, "median_distance_angstrom": 2.481}, "Te": {"number": 3.967, "median_distance_angstrom": 2.64}}, "Te": {"As": {"number": 0.926, "median_distance_angstrom": 2.655}, "Ga": {"number": 0.305, "median_distance_angstrom": 2.64}, "Te": {"number": 0.959, "median_distance_angstrom": 2.846}}}, "spectrum": {"note": "Near and below the gap it includes the defect states that so fast a quench leaves.", "photon_energy_ev": [0.2, 0.7, 1.2, 1.7, 2.2, 2.7, 3.2, 3.7], "epsilon_2": [0.0, 9.278, 6.954, 12.959, 16.706, 16.864, 15.333, 12.957]}, "notes_on_the_results": {"remarks": ["Cell 1 gave no response to a field. Its gap in r²SCAN is under 0.25 eV, which is too narrow for a finite field.", "Cell 2 gave no response to a field. Its gap in r²SCAN is under 0.25 eV, which is too narrow for a finite field.", "Cell 3 gave no response to a field. Its gap in r²SCAN is under 0.25 eV, which is too narrow for a finite field.", "Cell 4 gave no response to a field. Its gap in r²SCAN is under 0.25 eV, which is too narrow for a finite field.", "HSE06's highest filled and lowest empty levels at Γ, which may be a defect's, lie 0.39, 0.30, 0.36, 0.31 eV apart in the cells. It puts the six levels on each side of the gap 0.27 eV further apart, on average, than r²SCAN does.", "The cells' own indices are 4.396, 4.673, 4.445, 4.510, and those cells' mean density is 5.453 g/cm³.", "These cells' mean spectrum absorbs at the index's wavelength (α is about 60,000 cm⁻¹), so that figure is the real part."]}, "run_times": ["melt and quench on a learned NEP in LAMMPS, and an anneal on PET-MAD-S 1.6, 6 runs (97 to 103 atoms): 967 to 1,120 s each on 4 vCPUs (AMD EPYC).", "r²SCAN+rVV10 relaxation in VASP, 6 runs (97 to 103 atoms): 697 to 2,685 s each on 16 vCPUs (AMD EPYC).", "a step, with no result, 4 runs: 74 to 183 s each on 16 vCPUs (AMD EPYC, Intel Xeon).", "r²SCAN+rVV10 elastic constants in VASP, 6 runs (97 to 103 atoms): 1,058 to 2,227 s each on 16 vCPUs (AMD EPYC).", "HSE06 levels in VASP, 4 runs (97 to 103 atoms): 197 to 767 s each on 16 vCPUs (AMD EPYC, Intel Xeon).", "r²SCAN optical spectrum in VASP, 4 runs (97 to 103 atoms): 695 to 945 s each on 16 vCPUs (AMD EPYC)."]}